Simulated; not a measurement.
{"film": "amorphous Sn–Zn oxide (Sn:Zn = 1:1)", "defect": "one added H", "series": "Added H atoms in amorphous Sn–Zn oxide (Sn:Zn = 1:1), from site to site", "method": "Plane-wave PAW DFT in our DFT code, at the one k-point (¼, ¼, ¼) and at the film's own fixed lattice. r²SCAN found the structures, with the middle of a smooth cutoff at 330 eV in the searches and then at 540 eV. HSE06, DD-PBE0 and HISS are single points at those structures, at 510 eV. DD-PBE0 has 1/ε∞ = 0.263 of exact exchange, by the film's calculated ε∞, and HISS is a double range-separated hybrid. An even number of electrons was relaxed without spin, and then tested for a lower magnetic state in r²SCAN, but in the hybrids only at saddles with a narrow gap. \"HSE06, relaxed\" is no single point, but has each structure converged again in HSE06. At each charge DFT relaxed starting structures about the site, and for a full shell that stayed there a learned potential proposed more. The lowest form at the site was taken, which needn't be the lowest in the cell. Where hops were searched, it then settled, step by step, into any lower minimum that it reaches with its electrons kept, either over less than 0.2 eV or, if that minimum is no hop away, by a way no higher than its lowest hop. Values are for the settled form unless they say otherwise. H was searched throughout one sphere, of radius 3.5 Å about an O, so its forms lie at different places. At +1 it's a hydroxyl. At −1 it was searched as H⁻ on metal, and separately as a hydroxyl beside two electrons that metals trap within 4.2 Å of the H, and a level takes the lower of those in each method unless it says otherwise. That second search mostly began by drawing two metals together as the O between them made way, or by making room for a lone pair on any Sn, Sb or Ge. It had no learned potential, hops or settling, so how fast its form arises is unknown, and charge 0 wasn't started from it. A formation energy has the Fermi level at the conduction edge, counts O from ½O₂ and H from ½H₂ at rest, and has Kumagai and Oba's correction for a charge's images. A level (q/q′) is the Fermi level at which those charges tie. Levels are counted from the same method's conduction edge in the perfect cell, with its atoms at rest, so a negative one is in the gap and a positive one in the band. That edge is at Γ, from a 2×2×2 mesh. Electrons that spread over more than a quarter of the atoms are the band's, and give no value. Atoms' shares and charges, lengths and harmonic wavenumbers are r²SCAN's. A free energy adds the ideal gas and three modes for each atom that comes or goes, and no other change in the film's vibrations or edges. To see whether the glass itself had relaxed, each full shell's form was undone, with any missing O put back in the best of up to 25 holes. A form one hop away wasn't, and may include such a gain. It's the end of one of the lowest few hops, and others may end lower. A metal counts as bonded to O and to H within 2.6 and 2.35 Å for Sn and 2.5 and 2.25 Å for Zn. A bond to O is broken or made if it passes that by 0.15 Å on both sides. Coordinates are in Å from the O, the vacant site, the H or the middle of two H.", "film's_making": "The film is modelled by 6 cubic and periodic cells of 155 atoms, with no surface and no hydrogen of their own. They're fully oxidised (Sn at +4, Zn at +2), so no cation dopes them, and they have no carriers. A learned potential cooled each from a melt, at 30 K/ps from 1,900 to 700 K, at no pressure. Its cations began mixed at random, and cells so small can't show whether they would separate. r²SCAN relaxed the cells to zero pressure, though a cube keeps a shear stress, mostly of 1 to 2 GPa, and aged them: it put a vacancy (neutral, and +2) or a proton at each O, or a hydride beside each metal atom, relaxed, undid that and relaxed again, and kept forms that were over 0.04 eV lower with no O–O or metal–metal bond. A wider search can still find lower ones. A sputtered or ALD film isn't made so, and its structure may differ.", "known_errors": "A random sample of defects was repeated, across some tens of amorphous oxides of In or Sn with various other cations. At the same structures, 34 r²SCAN levels differed in VASP by 0.03 eV, and 70 formation energies by 0.05 (root mean squares; 2 and 4% of the gap). From each method's conduction edge, 136 levels lay on average 0.53 eV higher in r²SCAN than in the RPA with G₀W₀'s edge, and 0.38 higher in HSE06 (20 and 14% of G₀W₀'s gap). DD-PBE0's and HISS's differed from the RPA's by 2 and 4% of it (root mean squares), though their gaps are 19 and 23% wider. None of those was a one-electron level, or that of a hydroxyl's own search. At 16 sites in ten oxides with other cations than In, Ga and Zn, about 50% more starts were added to r²SCAN's search for a hydroxyl at −1. Fourteen kept their energy within 0.05 eV. One came out 0.09 eV higher, and one 0.74 lower, which lowers its level by about a third of r²SCAN's gap. The following tests are of the same methods in amorphous In–Ga–Zn oxides. At 34 sites r²SCAN's search was repeated with twice the effort and another seed. Of their 60 forms, 49 kept their energy within 0.05 eV. Seven came out lower, by up to 0.4 eV (about 30% of r²SCAN's gap), and four higher, by up to 0.75. Forms in five compositions were relaxed again in cells eight times as large, in r²SCAN at the lower cutoff and with no new search. Some bare vacancies then gave their electrons to the band, and fell by 0.4 to 1.5 eV (30% of r²SCAN's gap or more), so the small cell can hold forms that a film wouldn't. They were all three neutral ones whose filled level lay within 0.3 eV of the conduction edge, three of 13 from there to 0.7, and seven of nine at +1 within 0.6, but none of 13 deeper forms. With electrons kept at the defect, 39 levels moved by 0.05 eV (root mean square; 4% of that gap), and 81 formation energies by 0.06, but 20 others, in which more than five atoms move over 0.5 Å, by 0.18 (15%). Those tests were made before the hydroxyl was searched at −1. With about twice the starts its energy stayed within 0.05 eV at 17 of 24 sites, fell at six, by up to 0.3 eV (about 25% of r²SCAN's gap), and rose at one, by 0.4. A site then also starts from the whole cell's other minima, which lowered about one in eight, by a median of 0.3 eV and up to 1.2. Others may be missed by as much. In cells eight times as large, 20 forms with two electrons trapped beside one H were relaxed again too. Five of the nine whose filled level lay over r²SCAN's conduction edge or within 0.3 eV of it gave them to the band, but none of 11 deeper ones. With their electrons kept, their levels moved by 0.05 eV (root mean square; 3% of r²SCAN's gap). With the hydroxyl, 13 r²SCAN levels differed in VASP by 0.02 eV (2% of the gap), and 11 lay on average 0.57 eV over the RPA's, HSE06's 0.36 over, DD-PBE0's 0.04 under and HISS's 0.06 over (19, 12, 1 and 2% of G₀W₀'s gap). The correction for images puts its whole charge at the H, which by a model of two point charges lowers its level by about 0.02 eV.", "lab_check": "Nothing that this method gives for defects in this film has been checked against measurements. Against six measured amorphous oxides with Sn or Mg, HSE06's gaps were on average 31% too narrow, and HISS's and DD-PBE0's 12 and 15% off (root mean squares). What follows is of the same method in oxides of In, Ga and Zn alone. We found no measured thermodynamic level or formation energy of this defect in an amorphous film, so those and their trends with composition are unchecked. r²SCAN and HSE06 make H a shallow donor in crystalline ZnO, In₂O₃ and β-Ga₂O₃, as H or muonium is observed to be, while DD-PBE0 and HISS put its (+1/−1) level 0.3 eV under β-Ga₂O₃'s conduction edge. In dense amorphous InGaZnO₄ each method makes the lowest H⁺ stabler than the lowest H⁻ up to the conduction edge, in all eight cells, and in HSE06 no neutral atom was stable at any of 58 sites, as measured carriers and muons imply. A hydroxyl beside two trapped electrons, which was searched after that check, is stabler than the cell's lowest H⁺ at the edge in one of them in DD-PBE0 and HISS, and in none in r²SCAN or HSE06. With no bar set, H⁻'s filled level there (at the 50 or so sites where it stood out from the valence band) was on average 27% shallower in HSE06 than a measured state that grows with H but may be OH's, and 3 to 6% deeper in HISS and DD-PBE0. Five of hydrogen's harmonic wavenumbers in crystalline ZnO and In₂O₃ were 5.3% from measured ones in r²SCAN (root mean square, with the stretches' anharmonicity taken out), which just misses our bar of 5%. HSE06's gap of amorphous InGaZnO₄ is 21% under measured ones, and DD-PBE0's and HISS's are 8 to 9% over.", "cell": {"atoms": "Sn31 Zn31 O93", "side_Å": 12.52, "film's_density_g/cm³": 6.2}, "site": "cell 5, site 109, an O that was chosen at random, apart from its cell's others", "cell's_gap_eV": {"r²SCAN": 1.27, "HSE06": 2.38, "DD-PBE0": 3.2, "HISS": 3.33, "HSE06, relaxed": 2.44}, "calculated_static_permittivity_in_the_correction": 13.5, "charges": [{"charge": "+1", "starting_structures": "63, of which 12 went to another place or bonding", "hydrogen_is": "a hydroxyl", "hydrogen": [{"nearest_O_Å": 1.018, "next_O_Å": 1.58, "between_those_O_Å": 2.58, "nearest_O's_metals": "Sn at 2.03 Å (5 O), Zn at 2.07 Å (4 O), Zn at 2.19 Å (4 O)", "Bader_charge_e": 0.63}], "from_the_chosen_site_Å": 3.43, "film's_change": {"furthest_move": "O by 0.37 Å"}, "atoms_within_3.5_Å_xyz": "H 0.00 0.00 0.00; O 0.05 0.82 -0.60; O -0.31 -1.03 1.16; Sn -0.95 2.05 0.67; O 0.35 -1.73 -1.64; Zn -0.03 -0.12 -2.57; Zn 2.03 1.30 -0.94; Sn 0.50 -2.59 0.20; Zn -2.22 -1.35 0.73; O -2.51 0.75 0.66; O -0.29 1.57 2.50; O 2.42 -1.76 0.38; Zn -0.07 -0.37 3.01; O 0.78 3.14 0.71; O 3.02 1.25 0.64; O 1.84 0.69 -2.78", "H's_wavenumbers_cm⁻¹": [2735, 1281, 1030], "formation_energy_eV": {"r²SCAN": -1.1, "HSE06": -0.9, "DD-PBE0": -0.55, "HISS": -0.46, "HSE06, relaxed": -0.85}, "of_which_the_images'_correction_in_r²SCAN_eV": 0.12, "to_add_for_a_free_energy_eV": {"for its H, against 0.05 bar of H₂": {"100 °C": 0.43, "250 °C": 0.56}}}, {"charge": "0", "searched_without": "any start from the hydroxyl beside trapped electrons, which with one electron may be a form too, and the lowest", "starting_structures": "2, of which 2 gave electrons to the conduction band", "no_form": "r²SCAN found none here, and the hybrids weren't tried."}, {"charge": "−1", "searched_as": "H⁻ on metal", "starting_structures": "45, of which 7 went to another place or bonding and 19 gave electrons to the conduction band", "hydrogen_is": "H on metal", "hydrogen": [{"nearest_O_Å": 2.466, "its_metals": "Sn at 1.72 Å (5 O)", "Bader_charge_e": -0.33}], "from_the_chosen_site_Å": 3.24, "film's_change": {"furthest_move": "O by 0.98 Å", "move_over_0.5_Å": "2 O and 1 Zn", "bonds_broken": "2 Sn–O and 2 Zn–O", "bonds_made": "3 Zn–O"}, "atoms_within_3.5_Å_xyz": "H 0.00 0.00 0.00; Sn -0.32 -1.41 0.94; O -0.89 -1.12 -2.01; Zn 2.23 -1.37 -0.63; O 1.56 -1.17 1.95; O -1.61 -0.44 2.23; O 2.86 0.39 -0.19; O 0.64 -2.81 -0.43; Zn -1.26 0.70 -2.68; O 1.14 2.87 0.13; O -2.05 2.12 -1.38; O -2.22 -2.33 0.49; O 0.81 0.98 -3.03; Zn -1.99 2.72 0.51; Zn 2.95 0.09 1.83; O -0.93 2.65 2.07", "H's_wavenumbers_cm⁻¹": [1834, 686, 596], "highest_filled_Kohn–Sham_level_with_over_8%_on_H,_where_near_or_over_the_valence_edge_eV": {"r²SCAN": -1.0, "HSE06": -1.96, "DD-PBE0": -2.77, "HISS": -2.8, "HSE06, relaxed": -2.01}, "formation_energy_eV": {"r²SCAN": 1.38, "HSE06": 1.29, "DD-PBE0": 0.93, "HISS": 0.95, "HSE06, relaxed": 1.25}, "of_which_the_images'_correction_in_r²SCAN_eV": 0.13, "a_lower_form_one_hop_away": {"hop": "from H on metal to a hydroxyl", "barrier_in_r²SCAN_eV": 0.9, "formation_energy_eV": {"r²SCAN": 0.38, "HSE06": 0.2, "DD-PBE0": -0.15, "HISS": 0.03, "HSE06, relaxed": 0.14}}, "to_add_for_a_free_energy_eV": {"for its H, against 0.05 bar of H₂": {"100 °C": 0.31}}}, {"charge": "−1", "searched_as": "a hydroxyl beside two trapped electrons", "starting_structures": "122, of which 75 gave electrons to the conduction band, 7 trapped their charge elsewhere in the film and 12 went to another place or bonding", "hydrogen_is": "a hydroxyl", "hydrogen": [{"nearest_O_Å": 0.978, "next_O_Å": 1.81, "between_those_O_Å": 2.79, "nearest_O's_metals": "Zn at 2.02 Å (4 O), Zn at 2.05 Å (5 O), Zn at 2.30 Å (5 O)", "Bader_charge_e": 0.58}], "trapped_electrons": {"of_the_highest_filled_level": "Sn with 4 O has 26% (and gains 1.00 e), Zn with 4 O has 7% (and gains 0.09 e)", "closest_of_those_metals": "Sn–Zn at 2.79 Å, against 4.49 in the perfect film"}, "from_the_chosen_site_Å": 1.05, "film's_change": {"furthest_move": "Zn by 1.88 Å", "move_over_0.5_Å": "3 Zn, 1 Sn and 1 O", "bonds_broken": "2 Sn–O and 2 Zn–O", "bonds_made": "4 Zn–O"}, "atoms_within_3.5_Å_xyz": "H 0.00 0.00 0.00; O -0.56 -0.76 0.26; O 1.04 1.41 -0.47; Zn -0.73 -0.12 2.17; O 0.14 -0.59 -2.30; Zn 0.28 -2.25 -0.86; Zn -1.98 -0.41 -1.51; O -0.28 1.82 1.76; Sn 1.95 0.18 -1.78; Zn 1.69 1.75 1.39; Sn -0.58 2.74 -0.30; O -2.00 1.62 -1.49; O 2.50 -0.02 1.75; O 2.24 -1.80 -1.22", "H's_wavenumbers_cm⁻¹": [3435, 1145, 865], "trapped_electrons'_Kohn–Sham_level_eV": {"r²SCAN": -0.26, "HSE06": -0.89, "DD-PBE0": -1.64, "HISS": -1.42, "HSE06, relaxed": -1.0}, "formation_energy_eV": {"r²SCAN": 0.65, "HSE06": 0.49, "DD-PBE0": 0.14, "HISS": 0.31, "HSE06, relaxed": 0.44}, "of_which_the_images'_correction_in_r²SCAN_eV": 0.08, "to_add_for_a_free_energy_eV": {"for its H, against 0.05 bar of H₂": {"100 °C": 0.46}}, "relaxed_at_+1,_in_r²SCAN_at_the_lower_cutoff": {"over_the_form_given_at_+1_eV": 0.38, "film's_furthest_atom_from_its_first_place_Å": 1.06}}], "level_(+1/−1)_from_the_conduction_edge_eV": {"r²SCAN": 0.88, "HSE06": 0.7, "DD-PBE0": 0.35, "HISS": 0.39, "HSE06, relaxed": 0.64}, "that_level_with_each_form_at_−1_eV": {"searched as H⁻ on metal": {"r²SCAN": 1.24, "HSE06": 1.1, "DD-PBE0": 0.74, "HISS": 0.71, "HSE06, relaxed": 1.05}, "searched as a hydroxyl beside two trapped electrons": {"r²SCAN": 0.88, "HSE06": 0.7, "DD-PBE0": 0.35, "HISS": 0.39, "HSE06, relaxed": 0.64}}, "that_level_with_the_lower_forms_one_hop_away_eV": {"r²SCAN": 0.74, "HSE06": 0.55, "DD-PBE0": 0.2, "HISS": 0.25, "HSE06, relaxed": 0.49}, "stable_charge_at_the_conduction_edge,_before_any_hop": {"r²SCAN": "+1", "HSE06": "+1", "DD-PBE0": "+1", "HISS": "+1", "HSE06, relaxed": "+1"}, "those_methods_agree_on_it": true, "notes": ["In the second form at −1, in r²SCAN, the highest filled level lies over the conduction edge or within 0.3 eV of it, so in a larger cell the band may take its electrons.", "In the second form at −1, the film doesn't go back once the defect is undone, but in r²SCAN stays 0.53 eV over where it began."], "note_on_the_runs": "A run of rough relaxations has up to four, with the time of all and the steps of the longest.", "run_times": ["rough r²SCAN relaxations of a search, in our DFT code, 66 runs (155 to 156 atoms): 67 to 3,014 s each on 4 vCPUs (AMD EPYC, Intel Xeon).", "relaxations with a learned potential, and not DFT, 2 runs (156 atoms): 6 s each on one shared H100.", "r²SCAN relaxation and single point, in our DFT code, 6 runs (155 to 156 atoms): 187 to 455 s each on 8 vCPUs (AMD EPYC, Intel Xeon).", "single points in HSE06, DD-PBE0, HISS, with the search for lower states, in our DFT code, 4 runs (155 to 156 atoms): 36 to 45 s each on one H100.", "HSE06 relaxation and single point, in our DFT code, 4 runs (155 to 156 atoms): 22 to 30 s each on one H100.", "r²SCAN force constants by finite differences, in our DFT code, 3 runs (156 atoms): 131 to 358 s each on 8 vCPUs (AMD EPYC).", "the molecule H₂ in each method, in our DFT code (2 atoms): 148 s on 8 vCPUs (AMD EPYC).", "single points in r²SCAN, HSE06, DD-PBE0, HISS, with the search for lower states, in our DFT code (155 atoms): 114 s on one H100.", "single points in HSE06, with the search for lower states, in our DFT code (155 atoms): 35 s on one H100."]}